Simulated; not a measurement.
{"formula": "TaV2", "space_group": "Fd-3m", "property": "the thermal expansion, the Grüneisen parameter, and the volume and bulk modulus when warm", "method": {"name": "quasi-harmonic phonons, starting from the crystal as relaxed in r²SCAN", "program": "The DFT code; the learned potential PET-OMAD; the learned potential PET-MAD; the learned potential PET-OMat", "settings": {"functional": "r2SCAN", "axes": false}, "run_in": "r²SCAN", "by_quantity": ["bulk modulus: r²SCAN, Reuss's bound at 300 K", "Grüneisen parameter, linear thermal expansion: r²SCAN, quasi-harmonic to first order, at 300 K", "heat capacity: r²SCAN, quasi-harmonic to first order, at constant pressure, with the electrons' part, if any, at 300 K", "mean linear thermal expansion: r²SCAN, quasi-harmonic to first order"], "in_general": "Phonons at a few wavevectors are calculated with the crystal pulled and pushed, after relaxing it in the chosen functional. Grüneisen's relation gives the expansion, at the volume of 0 K. Further anharmonicity and magnetic disorder are left out. For 50 simple crystals at 300 K, PBEsol and r²SCAN were typically 5–10% off measurement, and one time in ten a quarter off (Adachi, 2009; Corruccini and Gniewek, 1961; others). The DFT code gives the forces and stresses. Our own scripts take the compliance and the phonons by finite differences, and sum over the modes. Learned potentials, on structures that they relaxed, usually guide the choice of wavevectors and swelling.", "caveats": ["Learned potentials only chose its wavevectors and screened its stability.", "This first-order formula was chosen here over the full quasi-harmonic one because it matched measured expansions better, and this crystal may have been among those compared."]}, "structure": {"origin_choice": 2, "cell": {"a": 7.099}, "sites": [["Ta", "8a", 0.125, 0.125, 0.125], ["V", "16d", 0.5, 0.5, 0.5]], "relaxed_in": "r²SCAN", "starting_structure": "a measured one from the Crystallography Open Database"}, "values": {"mean_linear_thermal_expansion_at_300_K_by_r²SCAN_in_10⁻⁶/K": 6.9, "mean_linear_thermal_expansion_from_300_to_1000_K_by_r²SCAN_in_10⁻⁶/K": 7.5, "mean_Grüneisen_parameter_at_300_K_by_r²SCAN": 1.6, "thermal_pressure_coefficient_at_300_K_by_r²SCAN_in_MPa/K": 4.25, "Reuss_bulk_modulus_at_300_K_by_r²SCAN_in_GPa": "201.7 (and 206.4 at 0 K without vibrations)", "heat_capacity_at_constant_pressure_at_300_K_by_r²SCAN_in_J/(K·mol_of_atoms)": 24.2, "volume_at_300_K_with_vibrations_by_r²SCAN_in_Å³_per_atom": "15.02 (and 14.91 without them)", "mean_linear_thermal_expansion_at_300_K_in_the_full_quasi-harmonic_approximation_by_r²SCAN_in_10⁻⁶/K": 7.1, "share_of_the_positive_part_of_the_expansion_at_300_K_that_modes_with_a_negative_Grüneisen_parameter_cancel_by_r²SCAN_in_%": 0}, "notes_on_the_results": {"notes": ["Thermal expansion, quasi-harmonic to first order, in the DFT code with r²SCAN. The phonons are frozen waves at 3 special wavevectors, in supercells of up to 24 atoms, with the crystal pulled and pushed by up to 0.8%. The wavevectors were chosen by the learned potentials PET-OMAD and PET-MAD, which give 9.7 and 7.6 × 10⁻⁶/K for the mean coefficient, on structures that the potentials relaxed and DFT didn't. In our tests such a set typically missed a denser one's mean coefficient by 1%, and one time in ten by 4%.", "At 300 K the mean linear coefficient is 6.9 × 10⁻⁶/K. The mean coefficient is 4.1 at 100 K, 6.3 at 200 K, 7.2 at 400 K, 7.4 at 500 K, 7.6 at 700 K, 7.9 at 1000 K and 8.1 at 1300 K, and averages 7.5 from 300 to 1000 K. The modes and the stiffness are kept as at 0 K, so a real crystal's coefficient usually rises further when hot.", "At 300 K the coefficient is the mean Grüneisen parameter, 1.60, times the heat capacity, 2.66 J/(K cm³), over three times the bulk modulus, 204.4 GPa by Reuss's bound, all at the volume that zero-point motion gives at 0 K. The first two multiply to the thermal pressure coefficient, by which the pressure rises at fixed volume: 4.25 MPa/K. The full quasi-harmonic approximation, which lets the crystal soften as it swells and here, as a simplification, takes each frequency as a straight line in the strain, gives 7.1 × 10⁻⁶/K, which is no surer.", "The lowest third of the modes, at 111 cm⁻¹ on average and with 88% of their kinetic energy on Ta, have a Grüneisen parameter of 1.49, and add 2.2 × 10⁻⁶/K to the mean coefficient. For the middle third (195 cm⁻¹, 90% on V) those are 1.63 and 2.3, and for the highest (262 cm⁻¹, 97% on V) 1.72 and 2.3. In our test, a finer set of wavevectors typically moved such a parameter by under 0.1, but by up to 0.4, and a frequency by up to 6%. The electrons add 0.2 × 10⁻⁶/K to the mean coefficient. No mode at these wavevectors has a negative Grüneisen parameter.", "Zero-point motion changes the static crystal's volume by +0.30%, and warming to 300 K by a further +0.41%, which makes 15.02 Å³ per atom. That takes the bulk modulus from the static crystal's 206.4 GPa to 201.7. The heat capacity at 300 K is 24.0 J/(K·mol of atoms) at constant volume, and 24.2 at constant pressure. Of each, 0.8 is the electrons'.", "The calculated modes' frequencies follow, in cm⁻¹ at the volume of 0 K, with each one's Grüneisen parameter under an even pressure in brackets. At q = (1/2, 0, 0), which stands for 25.0% of the zone: 2 × 53 (1.10), 106 (1.71), 137 (1.46), 2 × 144 (1.78), 2 × 177 (1.49), 183 (1.64), 189 (2.54), 216 (1.20), 219 (2.33), 2 × 221 (1.32), 2 × 253 (1.85), 291 (1.67), 347 (1.67). At q = (1/2, 1/2, 0), which stands for 50.0% of the zone: 74 (1.27), 82 (1.20), 117 (1.90), 123 (1.41), 132 (1.41), 138 (1.74), 164 (1.39), 172 (1.66), 198 (1.60), 207 (2.07), 213 (1.25), 214 (1.58), 225 (2.06), 231 (1.80), 238 (1.90), 260 (1.81), 278 (1.49), 341 (1.62). At W, which stands for 25.0% of the zone: 2 × 112 (1.71), 2 × 118 (1.43), 2 × 119 (1.38), 2 × 163 (1.10), 2 × 209 (1.48), 2 × 217 (2.07), 2 × 228 (1.78), 2 × 237 (1.83), 2 × 312 (1.52). Here q is in the reciprocal axes of the conventional cell.", "In DFT the crystal is stable at the wavevectors that were calculated, near the volume that zero-point motion gives it, and hasn't been tested elsewhere. The electrons are smeared by 0.25 eV, which can hide an instability that comes from states near the Fermi level. The crystal is stable throughout the zone in the learned potentials PET-OMAD, PET-MAD and PET-OMat, on structures that the potentials relaxed and DFT didn't. Left out are defects, melting and other changes of phase, and any anharmonicity beyond the modes' shift with strain."], "on_the_method": {"caveats": ["The wavevectors were chosen by the learned potentials PET-OMAD and PET-MAD, which give 9.7 and 7.6 × 10⁻⁶/K for the mean coefficient, on structures that the potentials relaxed and DFT didn't. In our tests such a set typically missed a denser one's mean coefficient by 1%, and one time in ten by 4%.", "For the middle third (195 cm⁻¹, 90% on V) those are 1.63 and 2.3, and for the highest (262 cm⁻¹, 97% on V) 1.72 and 2.3. In our test, a finer set of wavevectors typically moved such a parameter by under 0.1, but by up to 0.4, and a frequency by up to 6%."]}}, "run_times": {"this_calculation": ["The learned potential PET-OMAD, relaxation, and quasi-harmonic phonons in supercells (6-atom unit cell): 33 s on 4 vCPUs (Intel Xeon).", "The learned potential PET-MAD, relaxation, and quasi-harmonic phonons in supercells (6-atom unit cell): 40 s on 4 vCPUs (Intel Xeon).", "The learned potential PET-OMat, relaxation, and quasi-harmonic phonons in supercells (6-atom unit cell): 33 s on 4 vCPUs (Intel Xeon).", "r²SCAN single point, 6 runs (6 atoms, 1,024 k-points): 7 to 8 s each on 4 vCPUs (Intel Xeon), summing to 45 s.", "r²SCAN single point, 14 runs (24 atoms): from 22 s to 84 s (both of those: 80 k-points) on 16 vCPUs, summing to 7.8 min.", "Together these used 2.2 vCPU-hours."]}}